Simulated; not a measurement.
{"fragment": "NiCp2", "formula": "NiC10H10", "covered_by": "Ni*, 12 in the cell, or 7.8 a nm²", "abbreviations": {"Cp": "cyclopentadienyl, C5H5"}, "face": "NiSi(111)", "about": "Part of a network of reactions for the thermal atomic layer deposition of NiSi on itself. The slab was cut from the crystal at rev-vdW-DF2's lattice (a = 5.156, b = 3.364, c = 5.600 Å), and is 8.2 Å thick, with its lowest 57% of atoms held and Ni and Si outermost. In rev-vdW-DF2 it had the lowest surface energy, by only 1 to 3%, of 39 endings of 9 low-index faces that aren't polar, each in its smallest cell, at chemical potentials midway between those of the film's equilibria with its two neighbouring solids. In rev-vdW-DF2's tests of this slab with Cl, CO and an adatom, a finer k-mesh than the energies' moved an energy of adsorption by up to 0.01 eV (0.8%), a wider cell (where the site was the same) by 0.009 eV (0.7%), and more held layers by 0.03 eV (2.3%), where the percentages are of those energies' mean size.", "method": "Plane-wave PAW DFT in our DFT code. rev-vdW-DF2 made the structures and vibrations, from starts that learned potentials proposed, and r²SCAN+rVV10, optB88-vdW and RPBE are single points on those structures. optB88-vdW is close kin to rev-vdW-DF2, so their agreement shows little. RPBE has no dispersion, so it binds large fragments too weakly, to the slab and to each other. A star marks what is adsorbed. Energies are electronic, with no zero-point energy unless they say so. PET-MAD ran with D3 dispersion. The slab is Ni56Si64, with its lowest 68 atoms held, in a cell of 1.54 nm² by 27.5 Å, with a dipole correction. Its k-mesh is 2×2 shifted for structures and 3×3 shifted for energies, which are extrapolated from a Gaussian smearing of 0.2 eV. Each energy had a search for lower electronic states. rev-vdW-DF2's also tested for a magnet, and the other methods have spin only where it found one. But r²SCAN+rVV10, which favours magnets, was tried with spin on this layer in any case. In a bond or a structure the slab's atoms are marked (s) and the layer's (l), and z is from the slab's highest atom under the layer alone. Atoms count as bonded within 1.22 times the sum of their covalent radii plus 0.1 Å, and hollows of different stacking aren't told apart. Wavenumbers are with the slab held still, so by the reduced mass the stretch of a bond to one of its atoms is too low, by up to about half where that atom is much the lighter. The layer is held still too, so the stretch of a heavy atom's bond to one of its light atoms can be several times too low. The layer serves as the surface. Its atoms stay near their places in the lowest arrangement found in which all touch the slab, and none of the slab's moves by over about 1.8 Å. Each energy is taken against that layer alone. Whatever the equation names is added to the whole layer. Whether such a layer would form, or last at a process's temperature, isn't tested here.", "the_layer_alone_in_rev-vdW-DF2": {"copies_by_their_bonds": {"Ni to 4 Ni and 4 Si": 4, "Ni to 1 Ni and 4 Si": 4, "Ni to 2 Ni and 3 Si": 4}, "contacts_of_bonding_length_between_copies": {"Ni–Ni": 12}, "it_rebuilds_the_face": "It moves atoms of the slab by up to about 1.1 Å."}, "known_errors": ["Against 9 binding energies of H, O and small molecules on Ru, Rh and Ir, derived from measurements, the mean absolute error was 0.33 eV (29% of the mean size) in rev-vdW-DF2, 0.49 (43%) in r²SCAN+rVV10, 0.33 (29%) in optB88-vdW and 0.29 (25%) in RPBE. In rev-vdW-DF2, all of them were too strong. RPBE's error is mostly that of NH₃ and two alkanes, which it binds too weakly or not at all. In rev-vdW-DF2, 7 differences between them of over 0.2 eV (0.61 on average) were 25% off, and 100% had the right sign. So rev-vdW-DF2 missed our pass mark (0.2 eV and 25%, with differences under 50% off and 85% right in sign). Trends between faces are barely tested. No measured case had a halogen, a precursor or a large ligand, or was on Mo or a compound.", "In all 26 whole reactions that were checked against tabulated enthalpies (of metal halides, carbonyls and RuO₄), all four methods put the way from the gaseous precursor to the film too far uphill, by a mean 1.6 to 1.9 eV a molecule (47% to 57% of the mean size). Their spread doesn't show this error, and how it's shared among the steps is unknown.", "That check is of clean faces. Among spectators only two values were checked, water's binding among O on Ru and CO's barrier to burning among O on Rh (with 0.44 of a layer, against the measured 0.5), and the mean absolute error was 0.18 eV (20% of the mean size) in rev-vdW-DF2, 0.33 (37%) in r²SCAN+rVV10, 0.18 (21%) in optB88-vdW and 0.27 (30%) in RPBE. These are too few for a pass.", "A lower arrangement may exist. A fragment that is no step's reactant has seldom had such a start.", "Of 161 random states and tops on covered faces, a search twice as long from another seed found one lower by over 0.1 eV for 29 (18%), by 1.12 eV at most, and only a higher one for 25. It found one for 1 of the 2 that had none.", "In 14 random cases with no spin in the narrower cells, VASP's r²SCAN+rVV10 gave the saddles' heights over their two ends within 0.008 eV of this program's on average (1.0% of their mean size), and 0.04 eV at worst."], "search": "The learned potential PET-MAD relaxed 112 starts, and then 96 changes to the lowest. The starts brought the free molecule down onto the layer, so a lower form may lie behind a barrier. Another learned potential relaxed the lowest again, with more starts. DFT relaxed 5 of the proposed structures. The given state is from one that was taken from the path of a step.", "reaction": "NiCp2(g) → NiCp2*", "its_energy_eV": {"covered": {"rev-vdW-DF2": -3.33, "r²SCAN+rVV10": -3.37, "optB88-vdW": -3.23, "RPBE": -1.05, "range": "2.32 eV, 85% of their mean size (0.14 eV without RPBE)", "signs": "agree"}, "clean": {"rev-vdW-DF2": -1.91, "r²SCAN+rVV10": -1.77, "optB88-vdW": -1.91, "RPBE": -0.67}}, "rise_from_the_clean_face_eV": {"rev-vdW-DF2": -1.43, "r²SCAN+rVV10": -1.6, "optB88-vdW": -1.32, "RPBE": -0.38, "range": "1.22 eV, 103% of their mean size (0.28 eV without RPBE)", "signs": "agree"}, "in_rev-vdW-DF2": {"bonded": "Ni to 2 Ni and 2 Si; C to 1 Ni (×6)", "bonded_on_the_clean_face": "C to 1 Si (×2)", "bonds_to_the_slab_Å": {"Ni1–Si(s)": [2.29, 2.53], "Ni1–Ni(s)": [2.47], "Ni1–Ni(l)": [2.65], "C8–Ni(l)": [2.05], "C10–Ni(l)": [2.06], "C12–Ni(l)": [2.16], "C14–Ni(l)": [2.05], "C16–Ni(l)": [2.21], "C20–Ni(l)": [2.08]}, "own_bonds_Å": {"C2–C4": 1.41, "Ni1–C6": 2.27, "C4–C6": 1.44, "C6–C8": 1.44, "C2–C10": 1.42, "C8–C10": 1.47, "C12–C14": 1.47, "C14–C16": 1.42, "Ni1–C18": 2.12, "C16–C18": 1.48, "C12–C20": 1.42, "C18–C20": 1.46}, "bader_charge_e": -0.51, "bader_charges_e": {"Ni1": 0.17, "C2": -0.04, "C4": -0.09, "C6": -0.16, "C8": -0.13, "C10": -0.14, "C12": -0.11, "C14": -0.13, "C16": -0.1, "C18": -0.14, "C20": -0.12}, "work_function_eV": {"the_layer_alone": 4.9, "with_it": 4.23}, "wavenumbers_cm-1": "61 76 93 106 118 126 133 159 163 187 230 263 275 333 352 570 574 590 596 680 684 702 714 719 745 777 782 785 804 825 840 852 855 940 956 963 983 995 1035 1038 1046 1057 1081 1223 1232 1261 1296 1313 1317 1357 1383 1389 1393 3039 3043 3076 3079 3088 3106 3115 3120 3124 3172", "structure_Å": "Ni1 0.00 0.00 1.09; C2 -1.23 -2.85 2.70; H3 -2.27 -3.13 2.87; C4 -0.70 -1.56 2.82; H5 -1.26 -0.71 3.21; C6 0.71 -1.60 2.53; H7 1.47 -0.87 2.83; C8 1.05 -2.97 2.25; H9 2.03 -3.40 2.48; C10 -0.19 -3.76 2.36; H11 -0.19 -4.82 2.64; C12 -1.92 3.02 2.19; H13 -2.91 3.48 2.25; C14 -0.67 3.78 2.14; H15 -0.61 4.87 2.26; C16 0.40 2.87 2.33; H17 1.41 3.14 2.62; C18 -0.16 1.52 2.55; H19 0.33 0.90 3.31; C20 -1.61 1.68 2.53; H21 -2.33 0.97 2.92; Si(s) 0.96 -0.68 -1.15; Ni(s) -1.40 -0.30 -0.93; Si(s) 0.10 1.51 -0.64; Ni(l) -1.93 1.72 0.47; Ni(l) 1.19 -2.40 0.29; Ni(l) -0.68 -4.25 0.43; Ni(l) 0.12 3.58 0.26"}, "notes": ["NiCp2* is bound differently on the clean face (C to 1 Si (×2)), so the two faces' values are of unlike states."], "doubts": ["Some of these results are doubtful; see the notes after them."], "notes_on_the_results": {"doubts": ["NiCp2* has a ring that lies on the surface, and holds its Ni by only one carbon, so it's well on the way to splitting."]}, "run_times": ["a search for a fragment's layers with the learned potential PET-MAD (157 atoms): 8,563 s on 16 vCPUs (AMD EPYC).", "anneals by molecular dynamics, and relaxations with a learned potential, and not DFT (132 atoms): 110 s on one shared H100.", "relaxations with a learned potential, and not DFT, 2 runs (132 to 153 atoms): 2 to 53 s each on one shared H100.", "rev-vdW-DF2 relaxation of a slab in our DFT code, 9 runs (132 to 153 atoms): 152 to 3,743 s each on 16 vCPUs (AMD EPYC, Intel Xeon).", "rev-vdW-DF2 single point on a slab in our DFT code, with a search for lower electronic states, 4 runs (132 to 153 atoms): 91 to 1,531 s each on 16 vCPUs (AMD EPYC, Intel Xeon).", "a search for a fragment's poses with the learned potential PET-MAD (153 atoms): 1,126 s on 16 vCPUs (AMD EPYC).", "r²SCAN+rVV10 single point on a slab in our DFT code, with a search for lower electronic states, 2 runs (132 to 153 atoms): 255 to 507 s each on 16 vCPUs (AMD EPYC, Intel Xeon).", "optB88-vdW single point on a slab in our DFT code, with a search for lower electronic states, 2 runs (132 to 153 atoms): 203 to 251 s each on 16 vCPUs (Intel Xeon).", "RPBE single point on a slab in our DFT code, with a search for lower electronic states, 2 runs (132 to 153 atoms): 84 to 85 s each on 16 vCPUs (AMD EPYC).", "r²SCAN+rVV10 single point on a slab in our DFT code, with a search for lower electronic states, 2 runs (132 to 153 atoms): 396 to 513 s each on 32 vCPUs (AMD EPYC).", "rev-vdW-DF2 force constants of an adsorbate by finite differences in our DFT code, 4 runs (153 atoms): 1,027 to 2,642 s each on 16 vCPUs (AMD EPYC, Intel Xeon)."]}